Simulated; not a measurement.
{"formula": "TlAg2ScF6", "space_group": "R-3", "property": "orbital make-up of the electronic states", "method": {"name": "r²SCAN, with Löwdin's projections of the states", "program": "our DFT code", "known_error": "In our tests on 61 crystals, our DFT code and VASP agreed within 0.05 eV on a centre and 1 point on a share nine times in ten, but another choice of orbitals often changes a share by 10 to 60% of itself, and typically moves a centre by 0.1 eV, or by 0.3 for an early metal's d and 0.7 for a metal's p."}, "notes": ["Our DFT code projects the states on free atoms' orbitals, made orthogonal by Löwdin's method, and our own script averages over energy, so counts and shares are approximate.", "A shell's centre is the mean energy of the middle 80% of its filled states, over all its element's atoms, and its marks are the means around their 10% and 90% points. Its count includes its share of the bonds, so a formally empty shell has one too.", "What a shell has below the lowest energy that is counted, as in the 2s bands of N, O and F, is left out, so its count can be short.", "Energies are from the valence-band top, and states are counted down to −12 eV, or −17 for Tl 6s. A shell may have gaps between its marks, so its centre is a mean and needn't be a level. Weight in a distant band can pull a mark far out, and the centre too.", "The shares of the highest filled and the lowest empty state are means over any states that are degenerate with them. Those within 0.3 eV can differ, since a flatter band nearby can outweigh that state.", "The d shell of Sc is wide enough to take in part of the neighbours' states, so its weight in the filled states can be too high.", "These states are calculated without spin–orbit coupling, which would split Tl 6p.", "The remaining notes are on the crystal's structure and ground state.", "r²SCAN puts Cu's and Ag's filled d levels too high, so such a compound's gap is typically 1 to 2 eV too narrow, and can close.", "With spin–orbit coupling a gap in r²SCAN is usually too narrow, so it needn't be nearer the real one than the gap without."], "caution": "Some of these results are doubtful; see the notes after them.", "structure": {"cell": {"a": 6.252, "c": 14.948}, "sites": [["Tl", "3a", 0, 0, 0], ["Ag", "6c", 0, 0, 0.2763], ["Sc", "3b", 0, 0, 0.5], ["F", "18f", 0.0139, 0.2678, 0.4204]], "relaxed_in": "r²SCAN", "starting_structure": "a calculated one from the Alexandria database"}, "values": {"filled_shells": {"Tl 6s": {"electrons_per_atom": 1.9, "centre_eV": -2.27, "lower_mark_eV": -4.9, "upper_mark_eV": -0.5}, "Tl 6p": {"electrons_per_atom": 0.4, "centre_eV": -3.62, "lower_mark_eV": -4.4, "upper_mark_eV": -1.8}, "Ag 4d": {"electrons_per_atom": 9.9, "centre_eV": -0.52, "lower_mark_eV": -2.3, "upper_mark_eV": -0.1}, "Sc 3d": {"electrons_per_atom": 1.0, "centre_eV": -4.01, "lower_mark_eV": -4.5, "upper_mark_eV": -1.9}, "F 2p": {"electrons_per_atom": 5.6, "centre_eV": -3.39, "lower_mark_eV": -4.4, "upper_mark_eV": -1.7}}, "shares_within_0.3_eV_of_the_valence_band_top_percent": {"Ag 4d": 82, "F 2p": 16, "the rest": 1}, "shares_within_0.3_eV_of_the_conduction_band_bottom_percent": {"Tl 6p": 39, "F 2p": 6, "Sc 3d": 3, "Tl 6s": 2, "Ag 4d": 1, "the rest": 49}, "shares_of_the_highest_filled_state_percent": {"Ag 4d": 79, "F 2p": 20, "the rest": 1}, "shares_of_the_lowest_empty_state_percent": {"Tl 6p": 58, "F 2p": 5, "Sc 3d": 1, "the rest": 36}}, "ground_state": {"method": "r²SCAN", "program": "our DFT code", "energy_above_hull_meV_per_atom": 38, "magnetic_order": "none"}, "notes_on_the_results": {"notes": ["The rest of the states lies in shells that aren't named, such as most elements' outer s, or in no orbital, as between the atoms. At the conduction-band bottom it is so large that the named shells are a poor description. Most metals' empty p shells aren't projected on, so their neighbours' counts and shares take in part of that weight."]}, "run_times": {"this_property": ["Our DFT code, r²SCAN single point with density of states (10 atoms, 5×5×5 k-mesh, 11×11×11 k-mesh for the density of states): 7 s on 16 vCPUs (AMD EPYC)."]}}